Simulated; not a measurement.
{"formula": "NiRh2InC", "space_group": "P4/mmm", "property": "relaxed structure and formation energy", "method": {"name": "r²SCAN", "program": "dft", "known_error": "On alloys and other crystals with few anions or none in our tests, it missed measured formation enthalpies by 0.05 eV per atom and volumes by 1.5% on average. Its competing phases and elements may have used any of our builds. Put on one zero, their energies agreed within 0.13 meV per atom in nine of ten, but about one magnetic run in fifty ended in another state."}, "notes": ["A learned potential took the relaxation's first steps, and DFT finished it. No distortion of lower symmetry was looked for, except any that an order of spins or orbitals brings, so the crystal may be unstable against one.", "The hull is built from a list of measured and predicted phases of these elements, in the same method. Most of those were relaxed by a learned potential and then loosely by DFT, which in a few left the potential's cell as it was.", "In our tests the cohesive energies of 22 transition metals missed by 0.4 eV per atom on average, and a compound carries its elements' errors in proportion.", "The states at the Fermi level are averaged over about 0.1 eV.", "Our list of phases has no other structure of this formula, so none was compared."], "structure": {"cell": {"a": 4.074, "c": 3.886}, "sites": [["Ni", "1a", 0, 0, 0], ["Rh", "2e", 0, 0.5, 0.5], ["In", "1c", 0.5, 0.5, 0], ["C", "1b", 0, 0, 0.5]], "relaxed_in": "r²SCAN", "before_relaxation": {"source": "a calculated one from the Alexandria database", "space_group": "P4/mmm", "cell": {"a": 4.115, "c": 3.921}, "sites": [["Ni", "1a", 0, 0, 0], ["Rh", "2e", 0, 0.5, 0.5], ["In", "1c", 0.5, 0.5, 0], ["C", "1b", 0, 0, 0.5]]}}, "values": {"formation_energy_eV_per_atom": -0.133, "energy_above_hull_meV_per_atom": 87, "cohesive_energy_eV_per_atom": 5.24, "band_gap_eV": 0.0, "states_at_fermi_level_per_eV_per_atom": 0.65, "unenhanced_sommerfeld_coefficient_mJ_per_K2_per_mol_of_atoms": 1.53, "density_g_per_cm3": 10.08, "volume_Å3_per_atom": 12.9, "magnetic_order": "none", "dimensions_of_bonding": 3, "is_polar": false, "nearest_neighbours_Å": {"Ni–C": 1.94, "Rh–C": 2.04, "Rh–In": 2.82}, "neighbours": {"Ni": "2 C at 1.94 Å (180° apart), 8 Rh at 2.82 Å and 4 In at 2.88 Å", "Rh": "2 C at 2.04 Å (180° apart), 4 Ni at 2.82 Å, 4 In at 2.82 Å and 4 Rh at 2.88 Å", "In": "8 Rh at 2.82 Å and 4 Ni at 2.88 Å [cuboctahedron]", "C": "2 Ni at 1.94 Å and 4 Rh at 2.04 Å [CNi₂Rh₄ octahedron]"}, "shortest_distances_of_other_pairs_Å": {"Ni–Ni": 3.89, "In–In": 3.89}, "lowest_mixture_of_other_formulas": [{"formula": "Rh6In2C", "space_group": "Fm-3m", "share_of_atoms": 0.45, "formation_energy_eV_per_atom": -0.26, "structure_is_by_analogy": true}, {"formula": "RhIn", "space_group": "Pm-3m", "share_of_atoms": 0.2, "formation_energy_eV_per_atom": -0.515, "structure_is_from": "the Materials Project"}, {"formula": "Ni", "share_of_atoms": 0.2}, {"formula": "C", "share_of_atoms": 0.15}], "energy_above_that_mixture_meV_per_atom": 87}, "notes_on_the_results": {"notes": ["The formation energy is relative to ferromagnetic fcc Ni, fcc Rh, tetragonal In and graphite.", "No lower state came from starting with parallel or opposed spins. The first, coarse run had moments, which died in the relaxation."]}, "run_times": {"relaxation_and_ground_state": ["The learned potential PET-OMat, first guess at the structure, which DFT may not use (5 atoms): 9 s on 4 vCPUs (Intel Xeon).", "r²SCAN single point, 14 runs: from 6 s (5 atoms, 504 k-points, light settings) to 20 s (10 atoms, 252 k-points, spin-polarised, light settings) on 4 vCPUs (AMD EPYC), summing to 2.4 min.", "r²SCAN relaxation, 2 runs (5 atoms, 588 k-points, spin-polarised, 6 steps): 19 to 22 s each on 4 vCPUs (AMD EPYC).", "r²SCAN single point with band energies (5 atoms, 686 k-points, bands at 307 k-points): 13 s on 4 vCPUs (AMD EPYC).", "Together these used 14 vCPU-minutes."]}}